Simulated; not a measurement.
{"formula": "Ti5CO2N2", "space_group": "R-3m", "property": "electron–phonon coupling and superconductivity", "method": {"name": "An attempt at harmonic phonons and their coupling to the electrons by linear response in r²SCAN, without spin–orbit coupling", "program": "dft", "known_error": "In our tests, several metals that have been made had an imaginary phonon in PBEsol, and of the 48 that didn't, three had one in r²SCAN."}, "caution": "The crystal's structure or ground state is in some doubt; see the notes after the results.", "structure": {"cell": {"a": 3.004, "c": 37.45}, "sites": [["Ti", "3a", 0, 0, 0], ["Ti", "6c", 0, 0, 0.1974], ["Ti", "6c", 0, 0, 0.3965], ["C", "3b", 0, 0, 0.5], ["O", "6c", 0, 0, 0.0984], ["N", "6c", 0, 0, 0.3003]], "relaxed_in": "r²SCAN", "starting_structure": "a calculated one, made by putting other elements into a structure from the Materials Project or the Crystallography Open Database and relaxing it with the learned potential PET-OMat"}, "values": {"electron_phonon_coupling_lambda": null, "superconducting_temperature_K": null}, "ground_state": {"method": "r²SCAN", "program": "dft", "energy_above_hull_meV_per_atom": 45, "magnetic_order": "none", "kind_of_order_is_decided_in_this_method": false}, "notes_on_the_results": {"notes": ["No value is given. In r²SCAN it has an imaginary harmonic phonon, of 11.9i meV at q = (0.4, 0, 1) in the reciprocal axes of the cell that is given. The crystal may distort, or be held by its atoms' own motion, or the functional may be wrong. In that phonon, Ti has 73% of the atoms' mean square displacement and N 20%. That displacement is 61% in the plane of a and b and 39% along c. Of the mean square motion between Ti and its nearest neighbours (N, C and O), 15% is along the bonds and the rest across them. There were 2 runs, in which the phonons' mesh, the k-points and the Fermi surface's mesh stood for supercells of the following widths. At 12, 36 and 96 Å, some phonons came out imaginary between the calculated wavevectors. At 15, 30 and 120 Å, a calculated phonon was imaginary, at 11.9i meV.", "The remaining notes are on the crystal's structure and ground state.", "The magnetic order is undecided, since the lowest states are too close to rank with confidence."]}, "run_times": {"this_property": ["r²SCAN single point, 2 runs (10 atoms): 6 s (121 k-points) and 18 s (1,024 k-points) on 4 vCPUs (Intel Xeon).", "r²SCAN relaxation, 2 runs (10 atoms, 5 steps): 6 s (400 k-points) and 12 s (1,024 k-points) on 16 vCPUs (Intel Xeon).", "r²SCAN DFPT electron–phonon coupling with its ground state, Boltzmann resistivity and Eliashberg equations, completed despite an imaginary phonon (10 atoms, 432 k-points, 16-point q-mesh, 8,192-point fine k- and q-mesh): 48 min on 60 vCPUs (Intel Xeon).", "r²SCAN DFPT electron–phonon coupling with its ground state, Boltzmann resistivity and Eliashberg equations, stopped early after an imaginary phonon (10 atoms, 200 k-points, 25-point q-mesh): 98 s on 60 vCPUs (Intel Xeon).", "Together these used 49 vCPU-hours."]}}